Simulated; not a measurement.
{"formula": "BaAu4In", "space_group": "C2/m", "property": "Mössbauer parameters", "of": {"nucleus": "197Au"}, "method": {"name": "r²SCAN", "program": "dft", "known_error": "Those of linear gold(I) were 11 to 38% too small, and those of square-planar gold(III) up to 1.9 mm/s off, most of all where the measured one is near zero."}, "notes": ["Spin–orbit coupling is left out, which can move the gradients at and beside Au and In. In our tests it moved some heavy elements' by next to nothing, and Bi's in Bi₂Se₃ by over half.", "Where the asymmetry is near 1, the signs and Vzz's axis say little.", "The line was fitted to shifts from −1.47 to +2.45 mm/s, so one outside that range may be further off."], "structure": {"cell": {"a": 10.501, "b": 7.629, "c": 7.51, "beta": 107.13}, "sites": [["Ba", "4i", 0.1881, 0, 0.7725], ["Au", "4g", 0, 0.318, 0], ["Au", "4i", 0.1181, 0, 0.1655], ["Au", "8j", 0.1107, 0.2725, 0.4137], ["In", "4i", 0.3893, 0, 0.2776]], "relaxed_in": "r²SCAN", "starting_structure": "a calculated one from the Alexandria database"}, "values": {"sites": {"Au1": {"isomer_shift_mm_per_s": null, "quadrupole_splitting_mm_per_s": 2.8, "Vzz_1e21_V_per_m2": 23.6, "asymmetry": 0.87, "Vzz_axis": "along a"}, "Au2": {"isomer_shift_mm_per_s": null, "quadrupole_splitting_mm_per_s": 2.12, "Vzz_1e21_V_per_m2": 19.5, "asymmetry": 0.38, "Vzz_axis": "at 64° to its shortest bond (to In)"}, "Au3": {"isomer_shift_mm_per_s": null, "quadrupole_splitting_mm_per_s": 2.56, "Vzz_1e21_V_per_m2": 24.0, "asymmetry": 0.21, "Vzz_axis": "at 70° to its shortest bond (to Au)"}}}, "ground_state": {"method": "r²SCAN", "program": "dft", "energy_above_hull_meV_per_atom": 40, "magnetic_order": "none"}, "notes_on_the_results": {"notes": ["The parameters are for atoms at rest. Velocities are for the γ ray of 77.3 keV. The splitting has the sign of eQVzz, for the ground level's tabulated quadrupole moment Q of +547 mb (Stone, IAEA, INDC(NDS)-0833, 2021). A site's number counts its element's sites in the structure's order.", "At Au1 the isomer shift comes out as +2.49 mm/s.", "At Au2 the isomer shift comes out as +2.79 mm/s.", "At Au3 the isomer shift comes out as +3.99 mm/s.", "By Löwdin's projections in the DFT code, Au1's d orbitals hold 9.73 electrons, and dxy + dx²−y² − (dxz + dyz)/2 − dz² is −0.02, with z along the axis of Vzz; Au2's d orbitals hold 9.71 electrons, and dxy + dx²−y² − (dxz + dyz)/2 − dz² is 0.00, with z along the axis of Vzz; Au3's d orbitals hold 9.71 electrons, and dxy + dx²−y² − (dxz + dyz)/2 − dz² is −0.03, with z along the axis of Vzz. These counts move charge from anions to cations, so they compare only between sites with like neighbours, and to about 0.03 electron. A positive imbalance makes Vzz more positive, but uneven p orbitals, which aren't counted, often outweigh it.", "The isomer shift is against a source in Pt, from the density at the nucleus by a straight line that is fitted to the measured shifts of 12 sites. It misses those by nearly a fifth of their range, so the shift isn't given as a value."]}, "run_times": {"this_property": ["r²SCAN single point with electric field gradients (12 atoms, 672 k-points): 34 s on 16 vCPUs (Intel Xeon).", "r²SCAN single point with electric field gradients on a coarser k-mesh as a check (12 atoms, 384 k-points): 99 s on 4 vCPUs (Intel Xeon).", "r²SCAN single point (12 atoms, 384 k-points): 32 s on 16 vCPUs (AMD EPYC).", "Together these used 24 vCPU-minutes."]}}